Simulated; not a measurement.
{"formula": "CePdZn", "space_group": "P-62m", "property": "a calculation that gave no result", "of": {"calculation": "magnetocrystalline anisotropy", "settings": {"functional": "r2SCAN", "self-consistent": false}}, "method": {"name": "magnetocrystalline anisotropy, for the crystal as relaxed in r²SCAN", "program": "dft"}, "notes": ["The remaining notes are on the crystal's structure and ground state.", "A real form can lie above another if it is made at high pressure or temperature. DFT can also misrank two forms, as r²SCAN puts rutile above anatase, and hcp Co above bcc.", "r²SCAN leaves the 4f electron of trivalent Ce at the Fermi level, which can make an insulator a metal. A partly filled 4f shell has several states in r²SCAN, and a calculation can end in one that is up to 0.1 eV per atom above the lowest.", "r²SCAN can give a metal moments that are too large, or that the real one lacks, and can choose the wrong order."], "caution": "The crystal's structure or ground state is in some doubt; see the notes after the results.", "structure": {"cell": {"a": 7.375, "c": 4.006}, "sites": [["Ce", "3f", 0.4124, 0, 0], ["Pd", "1a", 0, 0, 0], ["Pd", "2d", "1/3", "2/3", 0.5], ["Zn", "3g", 0.7641, 0, 0.5]], "relaxed_in": "r²SCAN", "starting_structure": "a calculated one from the Materials Project"}, "ground_state": {"method": "r²SCAN", "program": "dft", "energy_above_hull_meV_per_atom": 14, "magnetic_order": "antiferromagnetic", "kind_of_order_is_decided_in_this_method": false}, "notes_on_the_results": {"notes": ["The anisotropy is not settled, since the spins' response to spin–orbit coupling could not be solved.", "The remaining notes are on the crystal's structure and ground state.", "The crystal lies 14 meV per atom above another structure of this formula, one from the Materials Project in space group Pnma.", "The magnetic order is undecided, since the lowest states are too close to rank with confidence."]}, "run_times": {"this_calculation": ["r²SCAN single point with force-theorem magnetic anisotropy, stopped by an error (18 atoms, 135 k-points, spin-polarised): 22 min on 16 vCPUs (AMD EPYC)."]}}